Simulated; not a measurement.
{"formula": "RhP", "space_group": "Pnma", "property": "Bader charges", "method": {"name": "r²SCAN, with Bader's analysis of the density", "program": "our DFT code", "known_error": "In our tests on over 100 crystals, our DFT code's and VASP's mean charges of an element differed by 0.01 e in the median, and by about 0.3 e at most, in perchlorates, where our DFT code's match a calculation with all the electrons."}, "notes": ["A Bader charge is not an oxidation state: in a salt it's usually smaller, and in an alloy it also counts how the atoms share the space.", "Our own script averages the atoms' charges, and gives any maximum of the density on a bond between two like atoms of a non-metal or metalloid to those atoms.", "Electrons between the atoms, as in an electride, count as an atom's unless the density has a maximum there."], "structure": {"cell": {"a": 5.493, "b": 3.467, "c": 5.851}, "sites": [["Rh", "4c", 0.0074, 0.25, 0.1981], ["P", "4c", 0.306, 0.25, 0.9167]], "relaxed_in": "r²SCAN", "starting_structure": "a calculated one from the Open Quantum Materials Database"}, "values": {"mean_charges_e": {"Rh": 0.02, "P": -0.02}, "mean_basin_volumes_Å3": {"Rh": 14.1, "P": 13.8}}, "ground_state": {"method": "r²SCAN", "program": "our DFT code", "energy_above_hull_meV_per_atom": 104, "magnetic_order": "none"}, "run_times": {"this_property": ["Our DFT code, r²SCAN single point with Bader charges (8 atoms, 770 k-points): 29 s on 4 vCPUs (Intel Xeon)."]}}